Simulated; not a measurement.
{"material": "amorphous C₉₀H₁₀ at 2.555 g/cm³", "family": "covalent amorphous films", "design": {"base": "C", "second": "H", "second_percent": 10, "third": null, "third_percent": 0, "fourth": null, "fourth_percent": 0, "packing": 78}, "nominal_atomic_percent": {"C": 90.0, "H": 10.0}, "method": "One cell of this glass, which learned potentials quenched from the melt and DFT then relaxed. One cell's values scatter about the glass's. Springs hindered gas molecules from forming while it was hot, and where there is Si they also hinder any O from bonding to C or H. The density is an input. So fast a quench leaves far more dangling bonds than a real film has, and the composition may really crystallise or unmix. VASP then calculated the cells in r²SCAN+rVV10 at one k-point, without spin. A cell counts as relaxed if no force is over 0.15 eV/Å. A learned potential proposes how the ions follow a strain or a field, and directions in which it slides are pinned. That can leave one cell's modulus a fifth too high. The moduli are Voigt's averages, an upper bound. Neighbours are counted within 0.4 Å of the sum of their covalent radii but not across four-membered rings, and their means are over the atoms other than hydrogen. The mean bond length averages each kind of bond's median, and leaves out bonds to hydrogen. The formation energy is from the elements' crystals and molecules, whose runs had their own cutoff and k-meshes, with no correction. The electrons' responses are plain r²SCAN's. The spectrum is of independent electrons on a finer mesh, with the empty bands raised by HSE06's shift. The index is at 633 nm, from ε∞ in a finite field, with that spectrum's dispersion. A defect's absorption can pull a cell's index below √ε∞.", "check_against_measurements": {"summary": "Against measurements on deposited films, at their measured densities, this method's mean error, and its root-mean-square error in a change, were: Young's modulus 15% high and 31% (9 cases, and 4 with no value); index 31% high and 76% (10 cases, and 7 with no value); dielectric constant κ 4% low and 23% (13 cases, and 1 with no value). Over amorphous materials of all sorts, they were 1% high and 2% for 50 bond lengths, and 1% high and 13% for 53 coordination numbers. The index did no better than predicting no change. No formation energy or thermal conductivity was compared.", "properties": {"Young's modulus": {"bar": "missed, with an error in a change of 31%, against a bar of 22% and 143% for predicting no change", "least_change_taken_as_resolved": "37%"}, "dielectric constant κ": {"bar": "missed, with an error in a change of 23%, against a bar of 15% and 40% for predicting no change", "least_change_taken_as_resolved": "27%"}, "mean bond length": {"bar": "missed, with an error in a change of 2.7% among films, against a bar of 2% and 22% for predicting no change", "least_change_taken_as_resolved": "4%"}, "mean coordination number": {"bar": "missed, with an error in a change of 13% (15% among films), against a bar of 10% and 69% for predicting no change", "least_change_taken_as_resolved": "17%"}}, "failed": {"refractive index": "an error in a change of 76%, against a bar of 3.5% and 18% for predicting no change"}}, "atoms_in_the_cell": {"C": 96, "H": 10}, "density_g_per_cm3": 2.555, "youngs_modulus_gpa": 399.136, "mean_coordination": 3.271, "mean_bond_length_angstrom": 1.468, "formation_energy_ev_per_atom": 0.544, "pressure_gpa": 5.236, "bulk_modulus_gpa": 249.508, "shear_modulus_gpa": 161.805, "hse06_gap_between_levels_at_gamma_ev": 0.338, "failures": ["It gave no response to a field. Its gap in r²SCAN is under 0.25 eV, which is too narrow for a finite field."], "structure_from_the_learned_potential": {"cubic_cell_side_angstrom": 9.11, "positions_angstrom": {"C": [[1.07, 2.971, 1.083], [0.02, 8.624, 0.152], [3.896, 7.612, 6.777], [1.202, 8.828, 4.159], [6.854, 4.607, 4.575], [6.035, 5.643, 5.271], [1.535, 5.927, 3.884], [6.279, 2.957, 0.627], [0.819, 6.095, 5.171], [4.09, 5.289, 2.613], [0.916, 1.206, 6.072], [7.891, 2.671, 7.867], [9.058, 8.153, 4.337], [4.347, 0.039, 8.278], [5.518, 2.68, 5.713], [5.523, 2.952, 3.185], [6.635, 5.941, 9.014], [9.067, 3.087, 2.081], [4.205, 6.431, 8.84], [2.369, 6.829, 3.298], [1.129, 5.371, 0.77], [8.0, 7.821, 0.804], [9.012, 7.123, 5.344], [6.001, 6.965, 5.644], [3.004, 6.997, 0.336], [4.986, 1.595, 3.232], [6.791, 0.435, 5.699], [0.554, 3.619, 3.462], [0.846, 0.366, 1.234], [5.957, 3.369, 4.434], [8.518, 6.833, 7.787], [6.859, 8.058, 6.322], [3.519, 4.616, 4.941], [8.222, 7.39, 6.43], [1.68, 0.762, 4.9], [7.304, 7.219, 8.663], [2.203, 4.413, 5.259], [2.624, 7.868, 6.866], [8.866, 0.459, 8.127], [5.405, 6.003, 0.698], [2.861, 8.312, 0.749], [2.79, 1.596, 0.189], [1.63, 6.567, 0.205], [5.694, 3.647, 1.806], [5.502, 1.164, 6.059], [2.122, 8.277, 3.176], [7.435, 6.382, 2.842], [8.145, 1.844, 3.88], [7.014, 1.266, 1.958], [6.463, 0.708, 8.423], [4.404, 7.896, 2.813], [3.019, 4.035, 8.896], [7.842, 8.52, 3.845], [4.812, 7.783, 8.0], [6.113, 0.667, 3.094], [8.866, 3.184, 6.987], [6.222, 1.436, 0.726], [5.096, 4.912, 1.701], [7.219, 0.697, 4.23], [1.808, 4.136, 0.601], [4.512, 6.945, 5.677], [0.757, 7.504, 8.505], [6.366, 8.162, 7.888], [3.472, 8.856, 3.162], [7.096, 3.503, 8.734], [1.834, 8.53, 1.7], [7.341, 4.892, 8.526], [3.681, 6.602, 2.773], [3.374, 0.313, 0.041], [3.325, 4.308, 3.436], [4.906, 3.317, 6.824], [7.517, 5.1, 3.304], [8.639, 4.477, 2.548], [4.492, 4.661, 7.011], [1.543, 1.685, 0.799], [9.066, 2.687, 4.467], [1.524, 8.281, 7.45], [3.459, 2.697, 8.69], [0.824, 0.402, 7.23], [4.534, 2.414, 7.836], [3.811, 5.072, 8.162], [6.876, 7.61, 3.367], [4.582, 5.384, 5.691], [0.29, 2.397, 5.897], [8.314, 6.641, 1.729], [1.808, 4.455, 3.778], [0.143, 4.547, 6.987], [7.756, 1.266, 8.028], [5.742, 8.31, 2.987], [1.114, 5.049, 6.02], [8.463, 5.366, 7.75], [2.806, 1.509, 4.539], [3.738, 1.065, 3.587], [5.154, 1.106, 7.611], [8.065, 2.008, 2.469], [0.017, 5.524, 1.607]], "H": [[7.663, 4.297, 5.247], [5.519, 6.911, 1.288], [0.15, 0.573, 2.029], [3.535, 3.295, 3.137], [3.052, 2.352, 5.157], [5.205, 1.182, 1.033], [7.319, 8.465, 1.339], [4.043, 7.245, 4.759], [4.67, 0.667, 5.554], [7.595, 0.923, 6.246]]}}, "structure_relaxed_by_dft": {"cubic_cell_side_angstrom": 9.11, "positions_angstrom": {"C": [[1.084, 2.996, 1.092], [0.024, 8.634, 0.163], [3.859, 7.588, 6.754], [1.214, 8.819, 4.187], [6.85, 4.607, 4.584], [6.039, 5.631, 5.287], [1.589, 5.903, 3.916], [6.26, 2.943, 0.615], [0.835, 6.066, 5.167], [4.136, 5.269, 2.624], [0.913, 1.229, 6.054], [7.892, 2.677, 7.875], [9.064, 8.147, 4.371], [4.319, 0.037, 8.265], [5.49, 2.67, 5.684], [5.531, 2.953, 3.163], [6.661, 5.948, 9.046], [9.078, 3.1, 2.094], [4.214, 6.434, 8.849], [2.385, 6.806, 3.29], [1.109, 5.38, 0.725], [7.989, 7.843, 0.806], [8.994, 7.066, 5.321], [5.997, 6.953, 5.669], [2.995, 6.97, 0.369], [4.996, 1.583, 3.223], [6.766, 0.43, 5.692], [0.545, 3.627, 3.45], [0.874, 0.411, 1.247], [5.937, 3.377, 4.416], [8.528, 6.85, 7.793], [6.852, 8.048, 6.318], [3.528, 4.595, 4.949], [8.22, 7.371, 6.416], [1.653, 0.81, 4.855], [7.308, 7.237, 8.677], [2.211, 4.347, 5.269], [2.602, 7.897, 6.832], [8.863, 0.472, 8.136], [5.436, 6.005, 0.72], [2.829, 8.312, 0.743], [2.764, 1.61, 0.145], [1.633, 6.537, 0.103], [5.708, 3.622, 1.791], [5.476, 1.144, 6.055], [2.136, 8.248, 3.202], [7.447, 6.394, 2.876], [8.142, 1.845, 3.887], [7.027, 1.265, 1.95], [6.45, 0.697, 8.411], [4.426, 7.882, 2.815], [3.02, 4.045, 8.896], [7.845, 8.53, 3.902], [4.779, 7.775, 7.994], [6.13, 0.673, 3.087], [8.894, 3.195, 7.014], [6.225, 1.419, 0.717], [5.151, 4.911, 1.723], [7.21, 0.713, 4.233], [1.812, 4.141, 0.611], [4.506, 6.922, 5.678], [0.741, 7.502, 8.471], [6.359, 8.165, 7.892], [3.491, 8.848, 3.179], [7.091, 3.508, 8.721], [1.884, 8.604, 1.733], [7.344, 4.894, 8.522], [3.695, 6.593, 2.728], [3.315, 0.308, 9.097], [3.366, 4.293, 3.46], [4.877, 3.311, 6.807], [7.529, 5.11, 3.329], [8.646, 4.493, 2.552], [4.483, 4.661, 7.01], [1.544, 1.708, 0.795], [9.038, 2.715, 4.475], [1.498, 8.295, 7.424], [3.453, 2.707, 8.678], [0.808, 0.419, 7.211], [4.54, 2.42, 7.829], [3.822, 5.09, 8.167], [6.889, 7.615, 3.412], [4.591, 5.378, 5.689], [0.274, 2.425, 5.898], [8.302, 6.656, 1.738], [1.835, 4.421, 3.795], [0.151, 4.549, 6.996], [7.742, 1.274, 8.027], [5.763, 8.311, 2.997], [1.109, 5.009, 6.018], [8.466, 5.367, 7.773], [2.796, 1.544, 4.511], [3.751, 1.064, 3.592], [5.15, 1.1, 7.608], [8.071, 2.011, 2.46], [0.012, 5.542, 1.6]], "H": [[7.661, 4.275, 5.249], [5.532, 6.921, 1.306], [0.17, 0.624, 2.038], [3.545, 3.27, 3.171], [3.054, 2.368, 5.153], [5.209, 1.148, 1.039], [7.311, 8.493, 1.342], [4.094, 7.238, 4.737], [4.614, 0.654, 5.585], [7.56, 0.93, 6.246]]}}, "run_times": ["melt and quenches on learned NEPs in LAMMPS, and an anneal on PET-MAD-S 1.6, 6 runs (105 to 111 atoms): 5,187 to 5,590 s each on 4 vCPUs (AMD EPYC).", "r²SCAN+rVV10 relaxation in VASP, 4 runs (105 to 111 atoms): 297 to 408 s each on 16 vCPUs (AMD EPYC, Intel Xeon).", "a step, with no result, 2 runs: 70 to 6,267 s each on 16 vCPUs (AMD EPYC).", "r²SCAN+rVV10 elastic constants in VASP, 4 runs (105 to 111 atoms): 412 to 1,049 s each on 16 vCPUs (AMD EPYC, Intel Xeon).", "HSE06 levels in VASP, 2 runs (105 to 106 atoms): 88 to 113 s each on 16 vCPUs (AMD EPYC).", "r²SCAN optical spectrum in VASP, 2 runs (105 to 106 atoms): 223 to 285 s each on 16 vCPUs (AMD EPYC, Intel Xeon)."]}